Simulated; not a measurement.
{"formula": "Ca3Ir4Si4", "space_group": "I-43m", "property": "surface energy and work function", "of": {"face": "(1 0 0)", "terminations": ["half a plane of Ca, with 2 Ir at 1.03 Å beneath it as cut", "half a plane of Ca, with 2 Ir at 1.03 Å beneath it as cut"]}, "method": {"name": "r²SCAN on a slab", "program": "dft", "known_error": "In our r²SCAN tests, work functions were 0.2 eV too low on average and up to 0.7 (37 faces of 16 crystals), and five elements' mean surface energies within 21% of measurement; compounds' are untested."}, "notes": ["The surface stress is rough: in our test on one face of a metal, it went from 0.8 to 1.9 N/m with the mesh and the thickness.", "The cut leaves half of one plane on each side, and a face that ends in a whole plane can have very different values.", "The slab's two sides end in the same planes, but their atoms may lie differently, so its energy and stress are their means, and any pair of numbers has one for each.", "The slab is bare and stoichiometric. A learned potential (PET-OMat) chose its cut and starting positions, from which r²SCAN relaxed it, with its middle held. A reconstruction may have been missed, and no other thickness was tried.", "The values leave out spin–orbit coupling."], "structure": {"cell": {"a": 7.421}, "sites": [["Ca", "6b", 0, 0.5, 0.5], ["Ir", "8c", 0.139, 0.139, 0.139], ["Si", "8c", 0.3167, 0.3167, 0.3167]], "relaxed_in": "r²SCAN", "starting_structure": "a measured one from the Crystallography Open Database", "slab": {"atoms": 66, "thickness_A": 11.1, "surface_cell": {"a": 7.42, "b": 14.84, "gamma": 90.0}}}, "values": {"mean_surface_energy_J_per_m2": 1.56, "work_function_eV": [2.67, 2.71], "mean_tensile_surface_stress_averaged_over_directions_N_per_m": 0.6, "outer_atoms_move_out_from_slab_middle_A": [{"Ca": {"least": -0.36, "greatest": -0.13}}, {"Ca": -0.3}]}, "ground_state": {"method": "r²SCAN", "program": "dft", "energy_above_hull_meV_per_atom": 0, "magnetic_order": "none"}, "notes_on_the_results": {"notes": ["The cut breaks 10.9 Ca–Ir (3.05 Å), 10.9 Ca–Si (3.04 Å), 9.1 Ca–Ca (3.71 Å), 7.3 Ir–Ir (2.92 Å) and 7.3 Ir–Si (2.44 Å) bonds per nm², besides 10.9 Ca–Si (3.59 Å) contacts, for the two new faces together.", "Another cut of this face gives 1.65 J/m², as the mean of its two sides."]}, "run_times": {"this_property": ["The learned potential PET-OMat, first guess at the structure, which DFT may not use (11 atoms): 12 s on 4 vCPUs (AMD EPYC).", "The learned potential PET-OMat, screening and relaxations of candidate slabs, 3 runs (at most 112 atoms): from 48 s (1 face) to 5.7 min (7 faces) on 16 vCPUs (AMD EPYC), summing to 8.2 min.", "r²SCAN relaxation in a fixed cell, 6 runs (cell with vacuum): from 30 s (33 atoms, 25 k-points, 5 steps) to 3.6 min (66 atoms, 15 k-points, 5 steps) on 16 vCPUs (AMD EPYC), summing to 10 min.", "r²SCAN single point, 9 runs: from 29 s (22 atoms, 81 k-points, cell with vacuum) to 4.2 min (66 atoms, 32 k-points, cell with vacuum) on 16 vCPUs (AMD EPYC), summing to 16 min.", "r²SCAN single point, 2 runs (11 atoms): 4.4 min (1,152 k-points) and 4.5 min (1,053 k-points) on 4 vCPUs (AMD EPYC).", "Together these used 9.9 vCPU-hours.", "These runs were for 6 cuts of its faces together."]}}